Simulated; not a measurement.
{"formula": "GaN", "crystal": "GaN", "space_group": "P6_3mc", "property": "how much a point defect lowers the lattice thermal conductivity", "of": {"defect": "Ce on Ga's site", "site": "2b (0.3333, 0.6667, 0)", "charge": 1, "unpaired_electrons": 0, "guest's_distance_from_that_site_in_r²SCAN_Å": 0.08, "masses_amu": {"Ce": 140.1, "Ga": 69.7}, "1e20_per_cm3_as_percent_of_the_atoms": 0.11}, "series": ["Defects on Ga's site in GaN, at a charge of +1, as scatterers of heat", "Ce on Ga's site in GaN, at each charge, as a scatterer of heat", "Ce on Ga's site in different crystals, at a charge of +1, as a scatterer of heat"], "method": {"programs": "VASP 6.6.1 for the forces, phono3py 4.13 for three-phonon scattering and the Boltzmann equation, FourPhonon 1.3 for four-phonon scattering, and our own scripts for the sum over the three lowest branches, isotope scattering (by Tamura's formula), relaxations, force constants and T-matrix", "steps": ["The defect's spin and starting structure were taken from a separate search of ours in VASP, among several structures. By that search's energies in r²SCAN, set against HSE06's band edges, this is its stable charge for Fermi levels from 0 to 2.29 eV above the valence-band top, in a gap of 3.21 eV.", "It was relaxed in r²SCAN in supercells of 72 and 192 sites, and from r²SCAN's structure in HSE06 and in PBEsol in 72, each at that method's own lattice constants, in a uniform background charge. Since one k-point can distort a defect in the small supercell, r²SCAN relaxed it there with 3 symmetric ones, and the force that one alone then leaves was taken out of the other two methods' relaxations. Its distances and stretching constants are given for the large supercell in r²SCAN, and for the small one in the other two.", "In each of those, force constants were calculated for the guest and its first neighbours, and for any far-moved or spin-bearing atoms and their neighbours, by moves of ±0.02 Å, with symmetry used for equivalent atoms. In r²SCAN's small supercell that was done for the nearest 18 atoms, out to about the second neighbours, and every method takes the outer ones' part from there. HSE06 and PBEsol take the change from the small supercell to the large one from r²SCAN. Further out, to about 9 Å, the change in the force constants comes from the defect's strain and the pure crystal's third-order constants.", "Each phonon's rate of scattering is the T-matrix's, which holds to all orders for one defect in an endless crystal (after Mingo and others, 2010). It's averaged over the defect's orientations, multiplied by the concentration, and added to the phonon's other rates. A rate that is given for a frequency is a weighted mean over the phonons within about 12% of it, each scaled to it as the fourth power (or within about 20% and as the square, for the pure crystal's). So near a sharp resonance it can be far from the rate at that very frequency. Mass and bonds interfere, so their separate parts don't add up to the whole. A resonance here is a frequency at which one scattering channel's phase shift rises through an odd multiple of π/2, where that channel scatters as strongly as it can. It may be sharp or very broad, and is counted only if the shift goes on by at least 0.1π before it falls back. The shifts are found with the crystal's spectrum smoothed over about 0.2% of its highest frequency, so a resonance that needs a sharper feature of that spectrum, such as a flat band's edge, isn't counted. In 200 tests on coarser grids of frequencies and wavevectors, 96% gave the same result within 3%. In the others the lowest resonance moved by up to 60%, or was found on only one grid.", "The pure crystal was relaxed in each method, at 0 K and with no thermal expansion. HSE06's was relaxed in r²SCAN with the hybrid's change in the forces and stress added, as found in a supercell of 72 atoms.", "Its harmonic force constants come from moving each atom by ±0.02 Å, in r²SCAN in a supercell of 192 atoms. HSE06's and PBEsol's are those, plus the method's own difference from r²SCAN in 72 atoms. Each supercell has one k-point, away from Γ, and a cutoff of 420 eV. The dipoles' long-range part has VASP's Born charges in PBEsol, and the electronic permittivity in r²SCAN from our DFT code. It's multiplied by 1.05 in HSE06 and 0.91 in PBEsol, as fitted to their distant force constants.", "Its third- and fourth-order constants were fitted to the forces in small, randomly shaken supercells, in r²SCAN and in PBEsol. HSE06 has no fit of its own. It takes r²SCAN's, with the third order multiplied by 0.99, the ratio of the two methods' cubic forces in one shaken supercell.", "The conductivity is the lattice's alone, with three-phonon, four-phonon and natural isotope scattering, and is a mean over directions unless one is named. Relaxation times were summed over a mesh of 10,935 wavevectors, except in the three lowest branches, which our own script summed over 6,000 distinct ones that crowd towards Γ. There the three- and four-phonon rates are interpolated, with the three-phonon ones near Γ calculated on meshes two and four times as fine. For longer waves than were calculated, both are taken to fall as the square of the frequency. What the full solution of the Boltzmann equation adds to the relaxation times' result was taken from a mesh of 2,025 wavevectors, and the tunnelling between branches was added."], "known_error": "This method missed our pass mark against measurements at 300 K. For 11 impurities that give few free carriers, r²SCAN's added thermal resistivity is typically off by a factor of 1.6, either way, where the mark was 1.5. The worst three are off by 2.5 to 3, and the conductivity itself typically by 22%. Of 21 pairs of their samples that differ clearly, 15 are in the right order. A twelfth impurity gave no result. It's much worse for dopants that give free carriers. For five in Si, 3C-SiC and GaN, the measured added resistivity is typically four times r²SCAN's, and can be far more, probably because the carriers' own scattering is left out. So these values aren't those of a crystal with that many free carriers. The change in the force constants is cut off beyond the nearest atoms, in every method alike. Against r²SCAN's own forces for a frozen sound wave, on ten dopants, that put the bonds' part of the scattering off by about 10% in the middle of the acoustic band, and by a typical factor of 1.5 (2.7 at worst) at the lowest frequencies tested, either way. Against published calculations of 12 defects, r²SCAN's added resistivity is within 40% for nine. For three shallow dopants it's about two to four times smaller than theirs, which we haven't explained."}, "results": {"r²SCAN": {"mean_conductivity_at_300_K_without_free_carriers_W_per_m_K": {"pure": 236, "1e17 per cm³": 235, "1e18 per cm³": 222, "1e19 per cm³": 177, "1e20 per cm³": 86.6, "1e21 per cm³": 24.9}, "defects_per_cm3_that_lower_it_by": {"a tenth": 2.1e+18, "half": 4.7e+19}, "with_1e20_defects_per_cm3": {"fall_at_300_K_percent": 63, "added_thermal_resistivity_at_300_K_m_K_per_kW": 7.3, "conductivity_at_300_K_with_part_of_the_scattering_W_per_m_K": {"the change of mass alone": 140, "the change of the bonds alone": 99.9}, "other_conductivities_W_per_m_K": {"across c, at 300 K": {"pure": 234, "with_defects": 86.2}, "along c, at 300 K": {"pure": 241, "with_defects": 87.2}, "at 200 K": {"pure": 388, "with_defects": 109}, "at 400 K": {"pure": 169, "with_defects": 72.8}, "at 600 K": {"pure": 106, "with_defects": 55.5}, "with boundaries that limit free paths to 20 nm, at 300 K": {"pure": 21.3, "with_defects": 16.3}, "with boundaries that limit free paths to 100 nm, at 300 K": {"pure": 61.5, "with_defects": 34.7}, "with boundaries that limit free paths to 1000 nm, at 300 K": {"pure": 147, "with_defects": 57.0}}, "below_which_half_of_the_heat_is_carried_by_relaxation_times_at_300_K": {"frequency_THz": {"pure": 3.5}, "free_path_nm": {"pure": 350}}, "mean_scattering_rates_of_phonons_at_300_K_per_ns": {"1 THz": {"by_the_defects": 0.58, "by_their_mass_alone": 0.05, "by_their_bonds_alone": 0.42, "in_the_pure_crystal": 1.3}, "1.5 THz": {"by_the_defects": 5.3, "by_their_mass_alone": 0.29, "by_their_bonds_alone": 2.6, "in_the_pure_crystal": 2.2}, "2 THz": {"by_the_defects": 70, "by_their_mass_alone": 1.2, "by_their_bonds_alone": 12, "in_the_pure_crystal": 3.9}, "3 THz": {"by_the_defects": 110, "by_their_mass_alone": 14, "by_their_bonds_alone": 220, "in_the_pure_crystal": 12}, "4 THz": {"by_the_defects": 54, "by_their_mass_alone": 74, "by_their_bonds_alone": 72, "in_the_pure_crystal": 30}, "6 THz": {"by_the_defects": 46, "by_their_mass_alone": 26, "by_their_bonds_alone": 37, "in_the_pure_crystal": 27}}}, "lowest_resonance": {"frequency_THz": 2.3}, "the_guest's_neighbours": [{"to": "3 N", "distance_Å": 2.18, "stretching_constant_eV_per_Å2": 9.4}, {"to": "1 N", "distance_Å": 2.22, "stretching_constant_eV_per_Å2": 8.1}], "Ga's_neighbours_in_the_pure_crystal": [{"to": "4 N", "distance_Å": 1.95, "stretching_constant_eV_per_Å2": 8.2}], "principal_stiffnesses_against_moving_that_atom_alone_eV_per_Å2": {"Ce": [16.0, 18.8, 18.8], "Ga in the pure crystal": [18.7, 19.2, 19.2]}}, "HSE06": {"mean_conductivity_at_300_K_without_free_carriers_W_per_m_K": {"pure": 234, "1e17 per cm³": 233, "1e18 per cm³": 222, "1e19 per cm³": 179, "1e20 per cm³": 90.3, "1e21 per cm³": 27.5}, "defects_per_cm3_that_lower_it_by": {"a tenth": 2.4e+18, "half": 5.2e+19}, "with_1e20_defects_per_cm3": {"fall_at_300_K_percent": 61, "added_thermal_resistivity_at_300_K_m_K_per_kW": 6.8, "conductivity_at_300_K_with_part_of_the_scattering_W_per_m_K": {"the change of mass alone": 141, "the change of the bonds alone": 106}, "other_conductivities_W_per_m_K": {"across c, at 300 K": {"pure": 235, "with_defects": 91.0}, "along c, at 300 K": {"pure": 234, "with_defects": 89.0}, "at 200 K": {"pure": 390, "with_defects": 117}, "at 400 K": {"pure": 167, "with_defects": 74.9}, "at 600 K": {"pure": 104, "with_defects": 56.2}, "with boundaries that limit free paths to 20 nm, at 300 K": {"pure": 21.5, "with_defects": 16.4}, "with boundaries that limit free paths to 100 nm, at 300 K": {"pure": 60.9, "with_defects": 34.5}, "with boundaries that limit free paths to 1000 nm, at 300 K": {"pure": 144, "with_defects": 56.8}}, "below_which_half_of_the_heat_is_carried_by_relaxation_times_at_300_K": {"frequency_THz": {"pure": 3.4}, "free_path_nm": {"pure": 370}}, "mean_scattering_rates_of_phonons_at_300_K_per_ns": {"1 THz": {"by_the_defects": 0.44, "by_their_mass_alone": 0.048, "by_their_bonds_alone": 0.32, "in_the_pure_crystal": 1.2}, "1.5 THz": {"by_the_defects": 3.5, "by_their_mass_alone": 0.28, "by_their_bonds_alone": 1.9, "in_the_pure_crystal": 2.1}, "2 THz": {"by_the_defects": 33, "by_their_mass_alone": 1.1, "by_their_bonds_alone": 7.8, "in_the_pure_crystal": 3.9}, "3 THz": {"by_the_defects": 170, "by_their_mass_alone": 13, "by_their_bonds_alone": 140, "in_the_pure_crystal": 12}, "4 THz": {"by_the_defects": 57, "by_their_mass_alone": 77, "by_their_bonds_alone": 85, "in_the_pure_crystal": 30}, "6 THz": {"by_the_defects": 48, "by_their_mass_alone": 28, "by_their_bonds_alone": 38, "in_the_pure_crystal": 29}}}, "lowest_resonance": {"frequency_THz": 2.4}, "the_guest's_neighbours": [{"to": "3 N", "distance_Å": 2.15, "stretching_constant_eV_per_Å2": 9.9}, {"to": "1 N", "distance_Å": 2.2, "stretching_constant_eV_per_Å2": 8.1}], "Ga's_neighbours_in_the_pure_crystal": [{"to": "3 N", "distance_Å": 1.94, "stretching_constant_eV_per_Å2": 8.1}, {"to": "1 N", "distance_Å": 1.95, "stretching_constant_eV_per_Å2": 7.6}], "principal_stiffnesses_against_moving_that_atom_alone_eV_per_Å2": {"Ce": [16.8, 20.2, 20.2], "Ga in the pure crystal": [18.4, 19.4, 19.4]}}, "PBEsol": {"mean_conductivity_at_300_K_without_free_carriers_W_per_m_K": {"pure": 221, "1e17 per cm³": 219, "1e18 per cm³": 207, "1e19 per cm³": 165, "1e20 per cm³": 81.8, "1e21 per cm³": 23.5}, "defects_per_cm3_that_lower_it_by": {"a tenth": 2e+18, "half": 4.8e+19}, "with_1e20_defects_per_cm3": {"fall_at_300_K_percent": 63, "added_thermal_resistivity_at_300_K_m_K_per_kW": 7.7, "conductivity_at_300_K_with_part_of_the_scattering_W_per_m_K": {"the change of mass alone": 134, "the change of the bonds alone": 93.3}, "other_conductivities_W_per_m_K": {"across c, at 300 K": {"pure": 220, "with_defects": 81.9}, "along c, at 300 K": {"pure": 223, "with_defects": 81.6}, "at 200 K": {"pure": 367, "with_defects": 103}, "at 400 K": {"pure": 157, "with_defects": 68.5}, "at 600 K": {"pure": 97.0, "with_defects": 51.7}, "with boundaries that limit free paths to 20 nm, at 300 K": {"pure": 20.6, "with_defects": 15.9}, "with boundaries that limit free paths to 100 nm, at 300 K": {"pure": 58.6, "with_defects": 33.5}, "with boundaries that limit free paths to 1000 nm, at 300 K": {"pure": 138, "with_defects": 54.3}}, "below_which_half_of_the_heat_is_carried_by_relaxation_times_at_300_K": {"frequency_THz": {"pure": 3.4}, "free_path_nm": {"pure": 350}}, "mean_scattering_rates_of_phonons_at_300_K_per_ns": {"1 THz": {"by_the_defects": 0.76, "by_their_mass_alone": 0.054, "by_their_bonds_alone": 0.54, "in_the_pure_crystal": 1.3}, "1.5 THz": {"by_the_defects": 7.9, "by_their_mass_alone": 0.32, "by_their_bonds_alone": 3.5, "in_the_pure_crystal": 2.4}, "2 THz": {"by_the_defects": 160, "by_their_mass_alone": 1.3, "by_their_bonds_alone": 19, "in_the_pure_crystal": 4.1}, "3 THz": {"by_the_defects": 81, "by_their_mass_alone": 17, "by_their_bonds_alone": 210, "in_the_pure_crystal": 13}, "4 THz": {"by_the_defects": 52, "by_their_mass_alone": 66, "by_their_bonds_alone": 63, "in_the_pure_crystal": 33}, "6 THz": {"by_the_defects": 43, "by_their_mass_alone": 24, "by_their_bonds_alone": 33, "in_the_pure_crystal": 29}}}, "lowest_resonance": {"frequency_THz": 2.1}, "the_guest's_neighbours": [{"to": "3 N", "distance_Å": 2.16, "stretching_constant_eV_per_Å2": 9.6}, {"to": "1 N", "distance_Å": 2.21, "stretching_constant_eV_per_Å2": 8.0}], "Ga's_neighbours_in_the_pure_crystal": [{"to": "4 N", "distance_Å": 1.95, "stretching_constant_eV_per_Å2": 7.9}], "principal_stiffnesses_against_moving_that_atom_alone_eV_per_Å2": {"Ce": [15.2, 18.3, 18.3], "Ga in the pure crystal": [17.7, 18.4, 18.4]}}}, "agreement": "At 300 K, 1e20 of these defects per cm³ lower the mean conductivity by 63% in r²SCAN, 61% in HSE06 and 63% in PBEsol. So the methods agree closely on the added resistivity, whose largest value is 1.13 times the smallest. Beside that of the Ga that it replaces, the guest's mean stiffness is 6% lower in r²SCAN, the same in HSE06 and 5% lower in PBEsol. In every method the change of the bonds alone scatters more than that of mass. The lowest resonance is at 2.3 THz in r²SCAN, 2.4 THz in HSE06 and 2.1 THz in PBEsol.", "structure": {"host": {"cell_in_Å": {"r²SCAN": {"a": 3.189, "c": 5.193}, "HSE06": {"a": 3.184, "c": 5.18}, "PBEsol": {"a": 3.181, "c": 5.182}}, "sites_in_r²SCAN": [["Ga", "2b", 0.3333, 0.6667, 0.0], ["N", "2b", 0.3333, 0.6667, 0.3768]], "starting_structure": "a calculated one from the Materials Project"}, "the_guest's_place_in_r²SCAN_as_fractions_of_the_cell": [0.332, 0.666, 0.985], "nearby_atoms_in_r²SCAN_in_Å_from_the_guest_with_x_along_a_and_y_in_the_plane_of_a_and_b": [["Ce", 0.0, 0.0, 0.0], ["N", 1.8, -1.04, -0.64], ["N", 0.0, 2.08, -0.64], ["N", -1.8, -1.04, -0.64], ["N", 0.0, 0.0, 2.22], ["N", 0.0, 0.0, -3.06], ["Ga", 1.66, -0.96, -2.59], ["Ga", 0.0, 1.92, -2.59], ["Ga", -1.66, -0.96, -2.59], ["Ga", -1.64, -2.83, 0.08], ["Ga", -1.63, 2.84, 0.08], ["Ga", 1.65, -2.83, 0.08], ["Ga", 3.28, 0.0, 0.08], ["Ga", 1.64, 2.84, 0.08], ["Ga", -3.27, 0.0, 0.08], ["Ga", 1.63, -0.94, 2.74], ["Ga", 0.0, 1.88, 2.74], ["Ga", -1.62, -0.94, 2.74]]}, "notes": {"on all the methods": ["These values are for this defect alone, spread at random, with no clusters or precipitates. The higher concentrations may be far more than the crystal can dissolve.", "A charged defect comes with free carriers or with other defects that balance its charge, and their own scattering is left out, as is any heat that carriers conduct. For a shallow dopant, the free carriers can scatter more than the dopant does.", "The charge's pull on the ions is included only within the supercell. In 16 tests in r²SCAN, carrying it on to 11 Å by Coulomb's law typically raised the added resistivity by about 10% (from −4 to +21%), so it's probably a little low here, unless other charges screen that pull. The rates at the lowest frequencies typically rose by half, and at most nearly threefold, while some others fell. In 56 more tests it moved the lowest resonance by over 10% in about a tenth, and at most by a factor of two.", "Spin–orbit coupling is left out.", "In r²SCAN, the added resistivity at 1e20 per cm³ changes by 1.7% without the finest mesh of wavevectors, by relaxation times, and by 3.3% if the second neighbours' own force constants come from the strain alone.", "The pure crystal's own force constants and scattering rates were calculated once beforehand, in 599 core-hours, which the runs below leave out.", "VASP prints its BRMIX warning once in a charged cell's first, rough run, since that starts from neutral atoms' density. That one is harmless."]}, "run_times": ["r²SCAN relaxation in VASP, 4 runs (72 to 192 atoms): 1,629 to 6,901 s each on 32 vCPUs (AMD EPYC, Intel Xeon).", "r²SCAN relaxation in VASP (72 atoms): 1,050 s on 16 vCPUs (AMD EPYC).", "r²SCAN force constants in VASP, 2 runs (72 atoms): 3,419 to 7,871 s each on 16 vCPUs (AMD EPYC).", "the change in the force constants, and the supercell's stability, 4 runs: 2 s each on 4 vCPUs (AMD EPYC, Intel Xeon).", "r²SCAN force constants in VASP, 3 runs (192 atoms): 10,316 to 11,886 s each on 32 vCPUs (AMD EPYC, Intel Xeon).", "the T-matrix, and the Boltzmann equation in phono3py, 3 runs: 237 to 248 s each on 16 vCPUs (AMD EPYC).", "the scattering's phase shifts, for any resonances, 3 runs: 69 to 84 s each on 16 vCPUs (AMD EPYC).", "HSE06 relaxation in VASP (72 atoms): 1,374 s on 32 vCPUs (Intel Xeon).", "HSE06 force constants in VASP, 3 runs (72 atoms): 1,505 to 2,156 s each on 32 vCPUs (AMD EPYC, Intel Xeon).", "PBEsol relaxation in VASP (72 atoms): 340 s on 16 vCPUs (AMD EPYC).", "PBEsol force constants in VASP (72 atoms): 1,580 s on 16 vCPUs (AMD EPYC)."]}